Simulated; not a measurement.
{"formula": "LaYIr2Ge4", "space_group": "Immm", "property": "optical response and colour of a metal", "method": {"name": "r²SCAN", "program": "dft", "known_error": "In our tests on 21 metals, its reflectance near 633 nm missed the measured one by 4 percentage points in the median, but by 19 to 28 in copper, TiN and AuAl₂, and in an earlier test by 38 in VN."}, "notes": ["The spectrum is that of independent particles, without local fields or spin–orbit coupling. The free electrons' damping isn't calculated, but taken as 0.1 eV. The transitions between bands are smeared by 0.1 eV, and their lifetimes, which would smooth peaks and dips, are left out.", "A reflectance is a flat surface's at normal incidence, and the colour is that of its mirror reflection in daylight. They and ε are means over polarisations. The film is free-standing and has that mean ε, and the sunlight is AM1.5G. The sphere is far smaller than the wavelength, and a value for a range is a mean over photon energy. The dip is the lowest clear local minimum from 390 to 750 nm, and its place is only rough.", "r²SCAN misplaces the f levels of La, so the transitions from or to them are unreliable.", "The lowest plasmon is taken as the first energy at which ε₁ rises through zero with an ε₂ under 2, or under 5 if that zero is sharp. The strongest peak of energy loss can lie far higher. Over 8 eV ε₁ often grazes zero, so the plasmon can be many eV wide, and another zero could have counted. Its energy hasn't been tested against measurement."], "values": {"unscreened_plasma_energy_of_free_electrons_eV": 3.02, "least_unscreened_plasma_energy_over_polarisations_eV": 1.99, "polarisation_of_plasmon_and_onset": "along a", "lowest_plasmon_eV": 16.21, "interband_onset_eV": null, "reflectance_percent": {"450 nm": 45, "550 nm": 41, "633 nm": 42, "650 nm": 43}, "permittivity_at_633_nm": {"ε1": 5.6, "ε2": 14}, "dip_in_reflectance": {"wavelength_nm": 570, "reflectance_percent": 41}, "interband_ε2": {"0.5 eV": 50, "0.75 eV": 31, "1 eV": 25, "1.25 eV": 18, "1.5 eV": 15, "2 eV": 13, "3 eV": 14, "5 eV": 11}, "colour_CIELAB": {"L*": 70, "a*": 1, "b*": -3, "C*": 3}, "sunlight_absorbed_by_an_opaque_piece_percent": 51, "daylight_through_a_10_nm_film_percent": 32, "width_of_hyperbolic_range_eV": 0.0, "absorption_of_a_small_sphere_in_water_um2_per_um3": {"400 to 700 nm": 12, "700 to 1350 nm": 7.2}, "mean_interband_ε2_from_800_to_2500_nm": 25}, "structure": {"cell": {"a": 4.364, "b": 8.896, "c": 16.213}, "sites": [["La", "4g", 0, 0.2406, 0], ["Y", "4i", 0, 0, 0.2071], ["Ir", "8l", 0, 0.2471, 0.3514], ["Ge", "4i", 0, 0, 0.4213], ["Ge", "4j", 0.5, 0, 0.0795], ["Ge", "8l", 0, 0.3464, 0.201]], "relaxed_in": "r²SCAN", "starting_structure": "a guess, made by putting other elements into another crystal's structure, and relaxing or resizing it with learned potentials"}, "ground_state": {"method": "r²SCAN", "program": "dft", "energy_above_hull_meV_per_atom": 0, "magnetic_order": "none"}, "notes_on_the_results": {"notes": ["The free electrons' plasma energy is 3.02 eV (4.3 along a, 2.2 along b and 2.0 along c). The plasmon is given for light polarised along a, where the crystal conducts best. That polarisation's ε₁ first rises through zero at 1.53 eV, but with an ε₂ of 12 that is too damped to count as a plasmon. The lowest zero that is sharp, or has little loss, is the plasmon at 16.21 eV.", "For light polarised along a, the ε₂ of the transitions between bands is already over 1 at 0.3 eV, the lowest energy that is looked at, so no onset is given. A clear window, in which it stays under 1 just above the plasmon, is looked for only where the plasmon lies under 5 eV.", "At 633 nm, by axis, ε is 3.5 + 8.2i along a, 12 + 14i along b and 1.5 + 19i along c. Depending on the polarisation, it reflects 33% along a, 43% along b and 51% along c, a contrast of 18 points.", "The absorption of a small sphere of it in water has no strong, clear peak between 0.5 and 5 eV, but rises to 42 μm² per μm³ by 5 eV. The sphere's plasmon needs ε₁ near −3.5 and a small ε₂.", "From 0.3 eV, the lowest energy that is looked at, to 1.52 eV, ε₁ is negative for one polarisation and positive for another, and that is the widest of several such stretches. But to count as hyperbolic it has to be larger in size than ε₂ in both, and no such range is 0.05 eV wide. Within that stretch it comes nearest at 0.32 eV, where ε is −141 + 106i along a, 28 + 71i along b and 24 + 89i along c."]}, "run_times": {"this_property": ["r²SCAN single point with independent-particle optics (16 atoms, 225 k-points, 259 bands, k·p interpolation between the k-points): 76 s on 16 vCPUs (AMD EPYC)."]}}